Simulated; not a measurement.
{"formula": "Hf2Ru5GaB2", "space_group": "P4/mbm", "property": "Bader charges", "method": {"name": "r²SCAN, with Bader's analysis of the density", "program": "our DFT code", "known_error": "In our tests on over 100 crystals, our DFT code's and VASP's mean charges of an element differed by 0.01 e in the median, and by about 0.3 e at most, in perchlorates, where our DFT code's match a calculation with all the electrons."}, "notes": ["Sites are numbered by element in the order of the structure's list, and are given only where an element's atoms differ by 0.05 e or more.", "A Bader charge is not an oxidation state: in a salt it's usually smaller, and in an alloy it also counts how the atoms share the space.", "Our own script averages the atoms' charges, and gives any maximum of the density on a bond between two like atoms of a non-metal or metalloid to those atoms.", "Electrons between the atoms, as in an electride, count as an atom's unless the density has a maximum there.", "The values leave out spin–orbit coupling."], "structure": {"cell": {"a": 9.287, "c": 3.057}, "sites": [["Hf", "4g", 0.1754, 0.6754, 0], ["Ru", "2c", 0, 0.5, 0.5], ["Ru", "8j", 0.0707, 0.215, 0.5], ["Ga", "2a", 0, 0, 0], ["B", "4g", 0.3753, 0.8753, 0]], "relaxed_in": "r²SCAN", "starting_structure": "a calculated one from the Alexandria database"}, "values": {"mean_charges_e": {"Hf": 1.74, "Ru": -0.61, "Ga": 0.28, "B": -0.35}, "charges_of_unlike_sites_e": {"Ru1": -0.54, "Ru2": -0.63}, "mean_basin_volumes_Å3": {"Hf": 12.1, "Ru": 16.1, "Ga": 12.0, "B": 7.6}}, "ground_state": {"method": "r²SCAN", "program": "our DFT code", "energy_above_hull_meV_per_atom": 0, "magnetic_order": "none"}, "run_times": {"this_property": ["Our DFT code, r²SCAN single point with Bader charges (20 atoms, 324 k-points): 29 s on 16 vCPUs (AMD EPYC)."]}}